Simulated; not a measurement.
{"formula": "Ba5PdAu4", "space_group": "P4/mmm", "property": "plasma frequency and Fermi velocity", "method": {"name": "r²SCAN", "program": "The DFT code and BoltzTraP2 26.3.1", "known_error": "In our tests on 28 metals, its plasma frequencies missed the measured ones by 13% in the median and were mostly too high, most of all in the magnets Fe and FeSn, at 1.7 and 2.6 times the measured."}, "notes": ["BoltzTraP2 interpolated the bands from 468 irreducible k-points. The sums over the Fermi surface are at 300 K, without spin–orbit coupling. The plasma frequency is Drude's, unscreened. All electrons are taken to have one mean free path λ, which isn't calculated. Correlations that make electrons heavier are left out."], "values": {"plasma_frequency_eV": 4.47, "rms_fermi_velocity_1e5_m_per_s": 5.74, "resistivity_times_mean_free_path_1e-16_ohm_m2": 15.2, "lowest_plasma_frequency_eV": 4.21, "highest_plasma_frequency_eV": 4.59, "resistivity_times_mean_free_path_along_best_axis_1e-16_ohm_m2": 14.1, "resistivity_times_mean_free_path_along_worst_axis_1e-16_ohm_m2": 18.0}, "structure": {"cell": {"a": 3.963, "c": 19.763}, "sites": [["Ba", "1a", 0, 0, 0], ["Ba", "2g", 0, 0, 0.2026], ["Ba", "2g", 0, 0, 0.4052], ["Pd", "1d", 0.5, 0.5, 0.5], ["Au", "2h", 0.5, 0.5, 0.1011], ["Au", "2h", 0.5, 0.5, 0.3024]], "relaxed_in": "r²SCAN", "starting_structure": "a calculated one from the Alexandria database"}, "ground_state": {"method": "r²SCAN", "program": "dft", "energy_above_hull_meV_per_atom": 33, "magnetic_order": "none"}, "notes_on_the_results": {"notes": ["The plasma frequency is 4.59 eV in the ab plane and 4.21 along c, with a root mean square of 4.47. On their own k-mesh, these sums have 0.72 states per eV and atom at the Fermi level.", "The resistivity times λ is 14.1 × 10⁻¹⁶ Ω m² in the ab plane and 18.0 along c, with a harmonic mean of 15.2."]}, "run_times": {"this_property": ["r²SCAN single point with band energies (10 atoms, 144 k-points, bands at 44 k-points): 26 s on 4 vCPUs (AMD EPYC).", "r²SCAN single point with band energies, 6 runs (10 atoms, 144 k-points): from 12 s (bands at 84 k-points) to 25 s (bands at 320 k-points) on 16 vCPUs (AMD EPYC), summing to 1.9 min.", "BoltzTraP2, band interpolation and Boltzmann transport, 4 runs (10 atoms): from 4 s (8 bands, 84 irreducible k-points) to 8 s (9 bands, 468 irreducible k-points) on 4 vCPUs (AMD EPYC), summing to 23 s.", "Together these used 34 vCPU-minutes."]}}